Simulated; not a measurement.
{"series": "Na through openings in monolayer 1H-MoS₂", "what_changes": "the opening", "about": "These values are gathered from the members' own records, and the series may have further members that aren't given here. A pair of members is compared in the methods that have both. The methods disagree on it if two put it in opposite orders, each by more than any stated margin, and it's otherwise too close to tell if one is within that margin. Signs are counted likewise. A percentage is null where the mean size is within the margin. Agreement between methods doesn't show that they're right.", "quantities": [{"quantity": "the barrier for one neutral atom to pass through, from where it lands on the upper face (0 where it falls into the opening; a low one can hide a deep trap, as it leaves out the energy to get away), in eV", "methods_and_checks": ["Plane-wave PAW DFT in our DFT code, on a neutral, free-standing sheet. r²SCAN+rVV10 (in TaS₂ and NbS₂, rev-vdW-DF2) relaxed the minima and paths, which the learned potential PET-MAD-S 1.6 proposed, and the other functionals are single points at its structures. The barriers are unchecked, as we found no measured one for a metal's passage through a known opening. Against related measurements, mostly on supported sheets or bulk crystals, r²SCAN+rVV10 missed two of our marks. Taking a top under the free atom's energy plus 0.3 eV as passable, it gave 4 of 5 reported outcomes (3 of them inferred with DFT's help), but not the only one that was blocked, Au at bilayer silica. For K on graphene it gave a binding 46% (0.46 eV) stronger, and a height just over 7% lower, than those on graphite, against marks of 25% and 7%. It met our marks on 6 bond lengths in graphene's holes (1.2% off on average; 4 are EXAFS fits of N-doped carbon powders) and on adatoms' sites and magnetism (5 of 6 right, but not Co's site). The search can miss a lower path or minimum. A second one, with other random starts and twice the effort, moved 5 of 58 random cases' barriers by over 0.1 eV: one down by 0.4 eV (53%), and four up by 8 to 14%. Another learned potential led DFT to a barrier over 0.1 eV lower in 2 of 27 (by 4 to 5%), and to such a deeper minimum in 1 of 28 (by 7% of its binding). Cells about twice as large moved 10 barriers by 0.05 eV on average (1.5% of their mean, but 45% of the smallest), and their binding energies by up to 7%, though the cases that depend most on the k-mesh weren't among them. In 4 cases VASP, on the same structures, differed by up to 0.02 eV in the barrier (at most 8%) and up to 0.13 eV in the binding energy (29% of that one)."], "members": [{"member": "Nb in place of one Mo", "r²SCAN+rVV10": 9.28, "HSE06+rVV10": 9.21, "rev-vdW-DF2": 9.35, "RPBE": 9.63}, {"member": "O in place of both S atoms of one column", "r²SCAN+rVV10": 7.22, "HSE06+rVV10": 6.82, "rev-vdW-DF2": 7.11, "RPBE": 7.22}, {"member": "O in place of one S of the upper face", "r²SCAN+rVV10": 7.76, "HSE06+rVV10": 7.45, "rev-vdW-DF2": 7.64, "RPBE": 7.75}, {"member": "Re in place of one Mo", "r²SCAN+rVV10": 7.26, "HSE06+rVV10": 7.06, "rev-vdW-DF2": 7.17, "RPBE": 7.37}, {"member": "a 21.8° tilt boundary of pentagons and heptagons, with Mo–Mo bonds", "r²SCAN+rVV10": 4.71, "HSE06+rVV10": 4.59, "rev-vdW-DF2": 4.71, "RPBE": 4.94}, {"member": "a 21.8° tilt boundary of pentagons and heptagons, with S–S bonds", "r²SCAN+rVV10": 3.37, "HSE06+rVV10": 3.41, "rev-vdW-DF2": 3.13, "RPBE": 3.39}, {"member": "no defect", "r²SCAN+rVV10": 8.12, "HSE06+rVV10": 7.9, "rev-vdW-DF2": 7.98, "RPBE": 8.15}, {"member": "one Mo vacancy", "note": "In r²SCAN+rVV10 the opening holds the atom 1.7 eV more tightly than the perfect sheet does, so getting away costs more than passing.", "r²SCAN+rVV10": 1.03, "HSE06+rVV10": 0.8, "rev-vdW-DF2": 1.02, "RPBE": 1.07}, {"member": "one S vacancy in the upper face", "r²SCAN+rVV10": 7.7, "HSE06+rVV10": 7.48, "rev-vdW-DF2": 7.5, "RPBE": 7.69}, {"member": "two S vacancies, one in each face and as close as they can be", "r²SCAN+rVV10": 6.37, "HSE06+rVV10": 5.97, "rev-vdW-DF2": 6.22, "RPBE": 6.52}, {"member": "two neighbouring S vacancies in the upper face", "r²SCAN+rVV10": 6.63, "HSE06+rVV10": 6.59, "rev-vdW-DF2": 6.56, "RPBE": 6.73}, {"member": "a vacancy of one Mo and three of its S neighbours (cut from the upper face)", "r²SCAN+rVV10": 1.73, "HSE06+rVV10": 1.57, "rev-vdW-DF2": 1.68, "RPBE": 1.72}, {"member": "two neighbouring empty S columns", "r²SCAN+rVV10": 3.82, "HSE06+rVV10": 3.53, "rev-vdW-DF2": 3.99, "RPBE": 4.11}, {"member": "three empty S columns about one ring", "r²SCAN+rVV10": 4.18, "HSE06+rVV10": 3.73, "rev-vdW-DF2": 4.36, "RPBE": 4.66}, {"member": "a vacancy of one Mo and all its six S neighbours", "note": "In r²SCAN+rVV10 the opening holds the atom 1.7 eV more tightly than the perfect sheet does, so getting away costs more than passing. ", "r²SCAN+rVV10": 0.51, "HSE06+rVV10": 0.36, "rev-vdW-DF2": 0.43, "RPBE": 0.55}], "agreement": {"margin": 0.1, "all methods": {"on_each_member's_sign": {"agree": 15, "disagree": 0}, "on_each_pair's_order": {"agree": 103, "disagree": 0, "too_close_to_tell": 2}}, "HSE06+rVV10 against r²SCAN+rVV10": {"on_each_member's_sign": {"agree": 15, "disagree": 0}, "on_each_pair's_order": {"agree": 103, "disagree": 0, "too_close_to_tell": 2}, "mean_difference": -0.215, "mean_absolute_difference_as_percent_of_the_mean_size": 4.1, "mean_absolute_difference_in_changes_between_members_as_percent_of_their_mean_size": 5.1}, "rev-vdW-DF2 against r²SCAN+rVV10": {"on_each_member's_sign": {"agree": 15, "disagree": 0}, "on_each_pair's_order": {"agree": 103, "disagree": 0, "too_close_to_tell": 2}, "mean_difference": -0.056, "mean_absolute_difference_as_percent_of_the_mean_size": 2.1, "mean_absolute_difference_in_changes_between_members_as_percent_of_their_mean_size": 4.3}, "RPBE against r²SCAN+rVV10": {"on_each_member's_sign": {"agree": 15, "disagree": 0}, "on_each_pair's_order": {"agree": 103, "disagree": 0, "too_close_to_tell": 2}, "mean_difference": 0.121, "mean_absolute_difference_as_percent_of_the_mean_size": 2.3, "mean_absolute_difference_in_changes_between_members_as_percent_of_their_mean_size": 5.1}}}, {"quantity": "the atom's binding energy in the deepest minimum that was found at the opening with the sheet's atoms in their places, from the free atom (positive where it binds), in eV", "methods_and_checks": ["Plane-wave PAW DFT in our DFT code, on a neutral, free-standing sheet. r²SCAN+rVV10 (in TaS₂ and NbS₂, rev-vdW-DF2) relaxed the minima and paths, which the learned potential PET-MAD-S 1.6 proposed, and the other functionals are single points at its structures. The barriers are unchecked, as we found no measured one for a metal's passage through a known opening. Against related measurements, mostly on supported sheets or bulk crystals, r²SCAN+rVV10 missed two of our marks. Taking a top under the free atom's energy plus 0.3 eV as passable, it gave 4 of 5 reported outcomes (3 of them inferred with DFT's help), but not the only one that was blocked, Au at bilayer silica. For K on graphene it gave a binding 46% (0.46 eV) stronger, and a height just over 7% lower, than those on graphite, against marks of 25% and 7%. It met our marks on 6 bond lengths in graphene's holes (1.2% off on average; 4 are EXAFS fits of N-doped carbon powders) and on adatoms' sites and magnetism (5 of 6 right, but not Co's site). The search can miss a lower path or minimum. A second one, with other random starts and twice the effort, moved 5 of 58 random cases' barriers by over 0.1 eV: one down by 0.4 eV (53%), and four up by 8 to 14%. Another learned potential led DFT to a barrier over 0.1 eV lower in 2 of 27 (by 4 to 5%), and to such a deeper minimum in 1 of 28 (by 7% of its binding). Cells about twice as large moved 10 barriers by 0.05 eV on average (1.5% of their mean, but 45% of the smallest), and their binding energies by up to 7%, though the cases that depend most on the k-mesh weren't among them. In 4 cases VASP, on the same structures, differed by up to 0.02 eV in the barrier (at most 8%) and up to 0.13 eV in the binding energy (29% of that one)."], "members": [{"member": "Nb in place of one Mo", "r²SCAN+rVV10": 3.35, "HSE06+rVV10": 3.43, "rev-vdW-DF2": 3.07, "RPBE": 2.8}, {"member": "O in place of both S atoms of one column", "r²SCAN+rVV10": 1.93, "HSE06+rVV10": 1.9, "rev-vdW-DF2": 1.6, "RPBE": 1.24}, {"member": "O in place of one S of the upper face", "r²SCAN+rVV10": 1.91, "HSE06+rVV10": 1.88, "rev-vdW-DF2": 1.58, "RPBE": 1.22}, {"member": "Re in place of one Mo", "r²SCAN+rVV10": 1.68, "HSE06+rVV10": 1.74, "rev-vdW-DF2": 1.43, "RPBE": 1.13}, {"member": "a 21.8° tilt boundary of pentagons and heptagons, with Mo–Mo bonds", "r²SCAN+rVV10": 2.95, "HSE06+rVV10": 3.06, "rev-vdW-DF2": 2.57, "RPBE": 2.29}, {"member": "a 21.8° tilt boundary of pentagons and heptagons, with S–S bonds", "r²SCAN+rVV10": 2.64, "HSE06+rVV10": 2.72, "rev-vdW-DF2": 2.25, "RPBE": 1.94}, {"member": "no defect", "r²SCAN+rVV10": 1.5, "HSE06+rVV10": 1.46, "rev-vdW-DF2": 1.19, "RPBE": 0.87}, {"member": "one Mo vacancy", "r²SCAN+rVV10": 3.24, "HSE06+rVV10": 3.34, "rev-vdW-DF2": 2.84, "RPBE": 2.57}, {"member": "one S vacancy in the upper face", "r²SCAN+rVV10": 2.54, "HSE06+rVV10": 2.63, "rev-vdW-DF2": 2.19, "RPBE": 1.96}, {"member": "two S vacancies, one in each face and as close as they can be", "r²SCAN+rVV10": 2.47, "HSE06+rVV10": 2.55, "rev-vdW-DF2": 2.14, "RPBE": 1.89}, {"member": "two neighbouring S vacancies in the upper face", "r²SCAN+rVV10": 2.57, "HSE06+rVV10": 2.62, "rev-vdW-DF2": 2.26, "RPBE": 2.03}, {"member": "a vacancy of one Mo and three of its S neighbours (cut from the upper face)", "r²SCAN+rVV10": 2.54, "HSE06+rVV10": 2.52, "rev-vdW-DF2": 2.27, "RPBE": 2.05}, {"member": "two neighbouring empty S columns", "note": "In r²SCAN+rVV10 a minimum with an atom of the sheet out of its place lies 0.16 eV deeper.", "r²SCAN+rVV10": 2.79, "HSE06+rVV10": 2.92, "rev-vdW-DF2": 2.44, "RPBE": 2.2}, {"member": "three empty S columns about one ring", "r²SCAN+rVV10": 2.97, "HSE06+rVV10": 2.85, "rev-vdW-DF2": 2.85, "RPBE": 2.59}, {"member": "a vacancy of one Mo and all its six S neighbours", "r²SCAN+rVV10": 3.17, "HSE06+rVV10": 3.11, "rev-vdW-DF2": 2.94, "RPBE": 2.71}], "agreement": {"margin": 0.1, "all methods": {"on_each_member's_sign": {"agree": 15, "disagree": 0}, "on_each_pair's_order": {"agree": 84, "disagree": 3, "too_close_to_tell": 18}}, "HSE06+rVV10 against r²SCAN+rVV10": {"on_each_member's_sign": {"agree": 15, "disagree": 0}, "on_each_pair's_order": {"agree": 90, "disagree": 0, "too_close_to_tell": 15}, "mean_difference": 0.032, "mean_absolute_difference_as_percent_of_the_mean_size": 2.8, "mean_absolute_difference_in_changes_between_members_as_percent_of_their_mean_size": 13.0}, "rev-vdW-DF2 against r²SCAN+rVV10": {"on_each_member's_sign": {"agree": 15, "disagree": 0}, "on_each_pair's_order": {"agree": 91, "disagree": 0, "too_close_to_tell": 14}, "mean_difference": -0.309, "mean_absolute_difference_as_percent_of_the_mean_size": 12.1, "mean_absolute_difference_in_changes_between_members_as_percent_of_their_mean_size": 12.0}, "RPBE against r²SCAN+rVV10": {"on_each_member's_sign": {"agree": 15, "disagree": 0}, "on_each_pair's_order": {"agree": 88, "disagree": 0, "too_close_to_tell": 17}, "mean_difference": -0.584, "mean_absolute_difference_as_percent_of_the_mean_size": 22.9, "mean_absolute_difference_in_changes_between_members_as_percent_of_their_mean_size": 16.2}}}]}